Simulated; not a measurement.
{"formula": "Bi2Se3", "space_group": "R-3m", "property": "a calculation that gave no result", "of": {"calculation": "the electrons' response", "settings": {"functional": "hse06"}}, "method": {"name": "the electrons' response in HSE06, for the crystal as relaxed in r²SCAN+rVV10", "program": "dft"}, "notes": ["The remaining notes are on the crystal's structure and ground state.", "Without spin–orbit coupling, the gap in r²SCAN+rVV10 of a compound of Pb, Bi or Po can be far wider than the real one, as it is in PbTe and Bi₂Te₃.", "With spin–orbit coupling a gap in r²SCAN+rVV10 is usually too narrow, so it needn't be nearer the real one than the gap without."], "structure": {"cell": {"a": 4.144, "c": 29.347}, "sites": [["Bi", "6c", 0, 0, 0.3992], ["Se", "3a", 0, 0, 0], ["Se", "6c", 0, 0, 0.2145]], "relaxed_in": "r²SCAN+rVV10", "starting_structure": "a measured one from the Crystallography Open Database"}, "ground_state": {"method": "r²SCAN+rVV10", "program": "dft", "energy_above_hull_meV_per_atom": 0, "magnetic_order": "none"}, "notes_on_the_results": {"notes": ["It was stopped before it finished."]}, "run_times": {"this_calculation": ["HSE06 single point (5 atoms, 64 k-points): 18 s on 16 vCPUs (AMD EPYC).", "HSE06 DFPT permittivity and Born charges with their ground state (5 atoms, 64 k-points): 6.9 min on 16 vCPUs (AMD EPYC).", "HSE06 DFPT permittivity and Born charges with their ground state, unfinished (5 atoms, 392 k-points): 5.0 h on 16 vCPUs (AMD EPYC).", "Together these used 82 vCPU-hours."]}}